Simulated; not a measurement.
{"formula": "Cs3Ce3SnSe8", "space_group": "R-3m", "property": "magnetic ground state among collinear orders", "method": {"name": "r²SCAN+rVV10", "program": "dft", "known_error": "On compounds of Ce, Yb and the actinides in our tests, it told rightly whether a magnet has a net moment or is an antiferromagnet in 29 of 41, and gave moments to 30 of 43 that have no magnetic order. Its competing phases and elements may have used any of our builds. Put on one zero, their energies agreed within 0.13 meV per atom in nine of ten, but about one magnetic run in fifty ended in another state."}, "notes": ["The moments are spins alone, and a site's is that within a sphere whose radius is about 0.4 of its atom's shortest bond.", "The values with spin–orbit coupling rest on a further run, with no atom moved and the spins started along c. All the others leave it out. A small change in Ce's spin doesn't show that the coupling matters little.", "The polarisation is averaged over about 0.1 eV.", "r²SCAN leaves the 4f electron of trivalent Ce at the Fermi level, which can make an insulator a metal. A partly filled 4f shell has several states in r²SCAN, and a calculation can end in one that is up to 0.1 eV per atom above the lowest.", "r²SCAN+rVV10 can give a metal moments that are too large, or that the real one lacks, and can choose the wrong order.", "The moment on Ce is the spin alone, without the orbital moment, which opposes the spin and is usually larger."], "caution": "Some of these results are doubtful; see the notes after them.", "structure": {"cell": {"a": 8.544, "c": 25.35}, "sites": [["Cs", "9d", 0.5, 0, 0.5], ["Ce", "9e", 0.5, 0, 0], ["Sn", "3a", 0, 0, 0], ["Se", "6c", 0, 0, 0.27], ["Se", "18h", 0.1725, 0.8275, 0.6056]], "relaxed_in": "r²SCAN+rVV10", "starting_structure": "a calculated one from the Alexandria database"}, "values": {"magnetic_order": "ferromagnetic", "kind_of_order_is_decided_in_this_method": false, "net_moment_μB_per_formula_unit": 2.32, "magnetisation_T": 0.051, "site_moments_μB": {"Ce": 0.81}, "spin_polarisation_at_fermi_level_percent": 88, "with_spin_orbit": {"sizes_of_spin_moments_μB": {"Ce": 0.81}, "net_spin_moment_μB_per_formula_unit": 2.38}, "without_it_on_the_same_k_points": {"sizes_of_spin_moments_μB": {"Ce": 0.83}, "net_spin_moment_μB_per_formula_unit": 2.42}, "list_of_orders": [{"order": "parallel spins", "energy_meV_per_magnetic_atom": 0}, {"order": "spins opposed in none of the Ce–Ce pairs at 4.27 Å and all at 8.81 Å", "energy_meV_per_magnetic_atom": 0.0}, {"order": "spins opposed in 2/3 of the Ce–Ce pairs at 4.27 Å and 1/3 at 8.81 Å", "energy_meV_per_magnetic_atom": 1.3}, {"order": "spins opposed in 2/3 of the Ce–Ce pairs at 4.27 Å and 2/3 at 8.81 Å", "energy_meV_per_magnetic_atom": 1.5}]}, "ground_state": {"method": "r²SCAN+rVV10", "program": "dft", "energy_above_hull_meV_per_atom": 51}, "notes_on_the_results": {"notes": ["By their coarse meshes of k-points, the list's energies can be several meV off.", "The magnetic order is undecided, since the lowest states are too close to rank with confidence. One of them has opposed spins and no net moment, and the values are for another.", "This is the lowest state found from five collinear starts. The list's distances and energies, per Ce, are from rougher runs with fewer k-points, on the structure relaxed from parallel spins. With the two compared states relaxed and with the full k-points, the best other state lies 0.4 meV per Ce higher. The list leaves out the state without moments, which lies at +289.", "The ground state's Fermi level lies about 0.4 eV below a gap of about 0.4 eV, with 2 holes between them for every 15 atoms."]}}